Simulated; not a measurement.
{"formula": "SrSc4Mg5", "space_group": "P4/mmm", "property": "magnetic ground state among collinear orders", "method": {"name": "r²SCAN", "program": "dft", "known_error": "On metals with no moment on V to Ni or in an f shell in our tests, it told rightly whether a magnet has a net moment or is an antiferromagnet in 4 of 7, gave moments to 7 of 18 that have no magnetic order, and made weak magnets' moments several times too large. Its competing phases and elements may have used any of our builds. Put on one zero, their energies agreed within 0.13 meV per atom in nine of ten, but about one magnetic run in fifty ended in another state."}, "notes": ["The moments are spins alone, and a site's is that within a sphere whose radius is about 0.4 of its atom's shortest bond.", "A label such as Sc1 counts that element's sites, in the structure's order."], "caution": "Some of these results are doubtful; see the notes after them.", "values": {"magnetic_order": "ferrimagnetic", "kind_of_order_is_decided_in_this_method": false, "net_moment_μB_per_formula_unit": 0.47, "magnetisation_T": 0.021, "site_moments_μB": {"Sc1": [0.26, 0.16], "Sc2": [0.11, -0.28]}, "spin_polarisation_at_fermi_level_percent": -5, "list_of_orders": [{"order": "spins opposed in none of the Sc2–Sc2 pairs at 3.52 Å, all of the Sc1–Sc2 pairs at 5.08 Å and none of the Sc1–Sc1 pairs at 8.48 Å (0.3 μB on only half of the Sc)", "energy_meV_per_magnetic_atom": -2.2}, {"order": "the ground state's order (spins opposed in all of the Sc1–Sc2 pairs at 3.52 Å, none of the Sc2–Sc2 pairs at 3.52 Å, all of the Sc1–Sc2 pairs at 5.08 Å and none of the Sc1–Sc1 pairs at 8.48 Å)", "energy_meV_per_magnetic_atom": -1.0}, {"order": "spins opposed in all of the Sc1–Sc2 pairs at 3.52 Å, none of the Sc2–Sc2 pairs at 3.52 Å, all of the Sc1–Sc2 pairs at 5.08 Å and none of the Sc1–Sc1 pairs at 8.48 Å", "energy_meV_per_magnetic_atom": -0.9}, {"order": "parallel spins (0.2 μB on only half of the Sc)", "energy_meV_per_magnetic_atom": 0}]}, "structure": {"cell": {"a": 3.666, "c": 19.027}, "sites": [["Sr", "1a", 0, 0, 0], ["Sc", "2g", 0, 0, 0.2228], ["Sc", "2g", 0, 0, 0.4076], ["Mg", "1d", 0.5, 0.5, 0.5], ["Mg", "2h", 0.5, 0.5, 0.1305], ["Mg", "2h", 0.5, 0.5, 0.3147]], "relaxed_in": "r²SCAN", "starting_structure": "a calculated one from the Alexandria database"}, "ground_state": {"method": "r²SCAN", "program": "dft", "energy_above_hull_meV_per_atom": 42}, "notes_on_the_results": {"notes": ["By their coarse meshes of k-points, the list's energies can be several meV off.", "The polarisation is averaged over about 0.1 eV, and is negative since it favours the minority spin.", "The magnetic order is undecided, since the lowest states are too close to rank with confidence. One of them has a net moment of 0.8 μB per formula unit, and the values are for another. Spins are opposed in all of the Sc1–Sc2 pairs at 3.52 Å and in none of the Sc2–Sc2 pairs at 3.52 Å. DFT often gives a metal weak moments that the real one lacks, so this one's may not be real.", "This is the lowest state found from 13 collinear starts. The list's distances and energies, per magnetic atom, are from rougher runs with fewer k-points, on the structure relaxed from parallel spins. With the full k-points, and relaxed only where that promised a gain, this state lies 1.6 meV per magnetic atom below parallel spins. Relaxing this order promised next to no gain, so its structure is the one to which the parallel start relaxed. The order that is lowest in the list has no final run to set against this one, so the pattern of the opposed spins is in doubt. The list leaves out further states, from −0.7 up. The atoms that count as magnetic here are 3/4 of the Sc."]}}